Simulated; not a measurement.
{"formula": "Am(BH4)2", "space_group": "Fdd2", "property": "magnetic ordering temperature, exchange couplings and magnons", "method": {"name": "r²SCAN fit to collinear orders' energies, with a classical Monte Carlo", "program": "The DFT code and UppASD 6.0.2", "known_error": "Our tests had too few crystals with such spins to give its error."}, "notes": ["The couplings are from the energies of collinear orders, with the relaxed crystal held. 15 runs were made, in cells of up to 44 atoms. The k-meshes have 48 to 96 points.", "The Curie–Weiss temperature is much rougher than an ordering temperature, and can have the wrong sign where couplings compete.", "With the same couplings, quantum spins S would have mean-field and Curie–Weiss temperatures (S + 1)/S times as large as these classical ones.", "The remaining notes are on the crystal's structure and ground state.", "Nearly all the compounds of Am from which the hull is built are copies of like elements' compounds, so a missing competing phase is likelier than usual.", "A partly filled 5f shell has several states in r²SCAN, and a calculation can end in one that is up to 0.1 eV per atom above the lowest, with another gap and another ranking of the magnetic orders. In our tests against measurement, r²SCAN bound trivalent americium too weakly, by about 0.8 eV for each Am atom, and tetravalent by 0.4. So it can make americium divalent where it really isn't.", "The ground state's moments on americium are the spins alone, without the orbital moments that spin–orbit coupling brings. In trivalent americium, the usual kind, the orbital moment cancels the spin, so americium may really have no moment.", "r²SCAN puts the filled 5f levels of americium too high and the empty ones too low, so the real gap may be much wider than r²SCAN's.", "The ground state's two gaps alone don't show whether spin–orbit coupling has inverted the bands.", "With spin–orbit coupling a gap in r²SCAN is usually too narrow, unless the bands are inverted, so it needn't be nearer the real one than the gap without.", "r²SCAN can choose the wrong magnetic order, or give one to a crystal that really has none."], "caution": "The crystal's structure or ground state is in some doubt; see the notes after the results.", "values": {"curie_temperature_K": null}, "structure": {"cell": {"a": 7.766, "b": 13.093, "c": 8.815}, "sites": [["Am", "8a", 0, 0, 0], ["B", "16b", 0.0105, 0.2302, 0.9896], ["H", "16b", -0.0026, 0.2025, 0.5844], ["H", "16b", 0.0328, 0.2671, 0.864], ["H", "16b", 0.1153, 0.4233, 0.2612], ["H", "16b", 0.1257, 0.0698, 0.2479]], "relaxed_in": "r²SCAN", "starting_structure": "a guess, made by putting other elements into another crystal's structure, with its cell estimated from like compounds, by learned potentials and a fit to DFT's volumes"}, "ground_state": {"method": "r²SCAN", "program": "dft", "energy_above_hull_meV_per_atom": 0, "magnetic_order": "ferromagnetic"}, "notes_on_the_results": {"notes": ["Because of the f moments of Am, none of the figures below is given as a value.", "They are fitted to E = −Σ J e·e over pairs of unit vectors, so a positive J favours parallel spins. There are 7 couplings, out to 7.9 Å, which take in those of longer bonds. Of the couplings, 1 is too small to tell from none, and taken as none. The fit has no separate term for one bond within that reach, at 7.63 Å, so its coupling is either missing or taken in by others. The fit misses the energies by 0.01 meV per spin, where those energies span 14 meV per spin. The spins are Am 7.0 μB, by the orders' net moments. Spin–orbit coupling is left out, and the functional describes the f moments of Am badly, so what follows may be far from the truth.", "The chief couplings in meV, each with the first atom's number of such neighbours: Am–Am +3.48 (4 at 4.40 Å), +0.56 (4 at 5.87 Å), −0.01 (4 at 7.04 Å), −0.04 (4 at 7.61 Å), −0.04 (4 at 7.89 Å).", "All of one atom's couplings add up to: Am +15.8 meV.", "In the model this order is stable against every small turn, so no spiral, canting or other order lies lower.", "In a classical Monte Carlo (UppASD) it orders at 41 K, against 61 K in mean field. The Curie–Weiss temperature is +61 K for these classical spins.", "Magnons, by UppASD's linear spin-wave theory without anisotropy: their band is 7.9 meV wide, and the stiffness D of ħω = Dq² is 15 meV Å², the geometric mean of three principal values that run from 12 to 19. That is an exchange stiffness A of 0.38 pJ/m.", "The remaining notes are on the crystal's structure and ground state.", "The gap depends on the magnetic order: on the k-points of the final runs in r²SCAN, an order with opposed spins at +4.4 meV per Am has a gap about 0.3 eV wider than the given order's."]}, "run_times": {"this_property": ["r²SCAN single point, 15 runs (spin-polarised): from 16 s (44 atoms, 48 k-points) to 87 s (44 atoms, 60 k-points) on 16 vCPUs, summing to 12 min.", "UppASD, classical Heisenberg Monte Carlo temperature scan with the model's ground state and spin waves (2 spins and 20 couplings per cell, supercells of some thousands of spins): 16 s on 16 vCPUs (Intel Xeon).", "Together these used 3.4 vCPU-hours."]}}